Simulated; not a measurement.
{"material": "amorphous La₄₃Al₃₇Hf₂₀ oxide", "nominal_atomic_percent": {"Al": 14.23, "Hf": 7.69, "La": 16.54, "O": 61.54}, "how_its_cells_were_made": "The learned potential PET-MAD-S 1.6 cooled 6 melts of about 98 atoms (starting temperature 3600 to 4400 K) at 79 to 97 K/ps, with its pressure corrected to DFT's, to 45% of their starting temperature, and then to 300 K in a few ps. VASP, in r²SCAN+rVV10 without spin, then relaxed each glass's atoms and volume at 0 K. Springs kept the hot anions from pairing. So fast a quench leaves more disorder than a real glass has, and the composition may really crystallise or unmix.", "cell": "Number 5 of 6. One cell's values scatter about the glass's.", "atoms_in_the_cell": {"Al": 14, "Hf": 8, "La": 16, "O": 61}, "structure": {"method": "A learned potential's quench, last relaxed in r²SCAN+rVV10 by our DFT code.", "cubic_cell_side_angstrom": 11.131, "positions_angstrom": {"Al": [[5.05, 6.1, 8.22], [3.54, 8.72, 5.63], [9.39, 6.5, 7.45], [4.83, 8.28, 9.72], [8.12, 0.18, 3.22], [7.59, 8.49, 2.54], [10.31, 3.42, 7.13], [0.86, 0.64, 10.71], [1.08, 1.62, 8.17], [3.02, 3.81, 9.28], [5.14, 2.75, 10.87], [0.79, 4.03, 4.68], [8.71, 0.35, 9.88], [4.74, 8.07, 1.81]], "Hf": [[7.82, 0.98, 6.19], [8.25, 3.07, 0.87], [2.02, 0.87, 5.09], [2.19, 9.87, 2.54], [6.52, 7.1, 5.15], [10.96, 3.94, 10.49], [10.1, 9.22, 4.46], [1.89, 6.76, 3.29]], "La": [[4.66, 3.94, 5.62], [7.38, 3.22, 8.63], [1.91, 6.69, 11.01], [10.84, 1.28, 2.37], [10.06, 5.83, 2.25], [10.3, 9.05, 0.32], [2.88, 2.61, 1.9], [7.65, 6.5, 10.36], [4.23, 0.58, 7.89], [5.59, 5.16, 2.12], [1.87, 5.86, 7.18], [0.75, 9.25, 7.77], [5.13, 10.99, 4.27], [7.7, 9.18, 7.79], [8.16, 3.61, 4.43], [5.91, 10.78, 0.24]], "O": [[8.89, 4.06, 10.29], [6.93, 1.26, 4.24], [3.75, 6.95, 9.33], [10.26, 0.29, 10.72], [0.77, 10.52, 4.01], [6.21, 10.98, 6.65], [0.04, 7.51, 3.85], [5.41, 1.98, 9.33], [2.89, 8.45, 3.99], [10.83, 2.67, 8.68], [6.41, 3.82, 0.3], [10.25, 3.38, 1.22], [4.14, 9.7, 1.88], [4.31, 3.74, 3.22], [6.36, 5.17, 8.97], [4.8, 1.54, 0.96], [7.98, 7.06, 6.48], [3.72, 3.78, 10.91], [9.23, 4.75, 7.5], [1.52, 4.75, 9.52], [8.43, 0.61, 8.15], [10.73, 5.87, 11.1], [6.43, 5.23, 4.39], [8.58, 1.72, 2.43], [5.54, 8.03, 0.22], [1.24, 2.47, 3.92], [3.7, 1.81, 5.69], [1.3, 5.35, 2.04], [2.55, 8.04, 6.85], [2.08, 5.31, 4.74], [3.04, 0.54, 3.25], [6.08, 7.55, 2.86], [8.98, 7.46, 8.91], [0.86, 0.78, 6.67], [4.64, 10.0, 9.54], [9.33, 2.39, 6.12], [6.1, 7.71, 8.66], [3.23, 10.45, 5.87], [5.12, 6.28, 6.42], [9.99, 9.25, 6.42], [6.94, 10.17, 2.48], [8.53, 7.69, 1.28], [0.76, 8.46, 9.96], [1.3, 8.24, 1.68], [10.31, 4.41, 4.12], [3.91, 4.64, 7.99], [8.03, 9.88, 10.16], [1.1, 2.32, 0.06], [3.63, 6.72, 1.93], [7.97, 4.6, 2.21], [2.63, 2.34, 8.44], [11.08, 6.89, 7.28], [9.59, 10.27, 2.53], [1.4, 0.16, 9.15], [6.67, 2.78, 6.39], [0.71, 3.8, 6.41], [8.83, 10.94, 4.84], [7.72, 1.48, 10.79], [1.25, 10.97, 1.1], [5.29, 8.72, 5.32], [8.32, 8.17, 4.1]]}}, "density": {"method": "The volume that VASP's r²SCAN+rVV10 gave after the learned potential's quench.", "known_error": "It was 4% from the measured density (root mean square) in 45 oxide glasses and dense films.", "g_per_cm3": 6.03}, "thermal_conductivity": {"method": "Calculated by the harmonic theory of Allen and Feldman, in r²SCAN+rVV10 without spin, by our plane-wave PAW DFT code. That relaxed the cell's atoms again at its volume, to 0.003 eV/Å, and found its force constants by perturbation theory, at 500 eV and Γ. They were interpolated to 4×4×4 wavevectors, with the long-ranged forces of the Born charges. A mode's diffusivity sums its couplings to the others by the heat flux, and we gave that sum's delta function a Gaussian's standard deviation of 1.1 meV, which is four spacings of the lower half of the modes. The modes have Bose–Einstein statistics, and the structure is frozen at every temperature. Anharmonicity, the long free paths of sound waves, any electrons' heat and a film's interfaces are left out.", "known_error": "It usually reads low, and it failed its check on films. For about 55 bulk oxide glasses at room temperature, it gave a median 0.8 of the measured value, and 0.65 to 1.1 for eight in ten. About a quarter of those were measured as diffusivities, which we multiplied by our own heat capacities. For 19 oxide and nitride films the median was 0.8 too, but that range was 0.5 to 1.6, and it predicted the changes between one laboratory's films no better than assuming none. In–Zn and In–Ga–Zn oxides read 0.45 to 0.75, and no oxide of Hf or Zr could be checked. Other temperatures are nearly unchecked, and the cold values can be much lower still, as Si₃N₄'s was at 100 K.", "at_300_k_w_per_m_k": 0.765, "along_x_y_and_z_at_300_k_w_per_m_k": [0.751, 0.755, 0.788], "by_temperature_w_per_m_k": {"100 K": 0.383, "150 K": 0.53, "200 K": 0.636, "250 K": 0.712, "300 K": 0.765, "400 K": 0.831, "500 K": 0.868, "600 K": 0.89}}, "dielectric_response": {"method": "Perturbation theory in r²SCAN+rVV10 by our DFT code, on a shifted 2×2×2 mesh, with the ions' part from the harmonic modes at Γ. One soft mode can dominate that part in a cell.", "known_error": "These weren't themselves checked against measurements. In 356 oxide cells both constants were a median 2% above those of a method in VASP, whose static constant erred by about 25% against measured oxides. That one was 1.6 to 1.8 times too high for five of nine films with much La or Zr, and only 0.4 to 0.6 of the four highest measured constants, those of Nb₂O₅, SrTa₂O₆, LaLuO₃ and a bismuth borate.", "electronic_dielectric_constant": 3.76, "static_dielectric_constant": 17.9, "mean_born_charges_e": {"Al": 2.77, "Hf": 4.7, "La": 4.05, "O": -2.31}}, "run_times": ["r²SCAN+rVV10 relaxation, perturbation theory with a field and Allen–Feldman sums in our DFT code (99 atoms): 641 s on 16 vCPUs (AMD EPYC)."]}